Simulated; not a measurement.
{"formula": "BaAgScSe3", "space_group": "P2_1/m", "property": "point defect", "of": {"defect": "N on Se's site", "site": ["Se", "2e", 0.544, 0.25, 0.3568]}, "method": {"name": "r²SCAN+rVV10 supercell at one k-point, searched from several starting structures in PBEsol, corrected for its size, and set against HSE06's band edges", "program": "VASP 6.6.1, with our DFT code for the band edges and the permittivity, and pydefect 0.10.1 for the correction", "known_error": "Twenty-four acceptors' levels were 0.26 eV from measured ones on average, and mostly too deep; formation energies were 0.5 eV off for Schottky and Frenkel pairs, nearly all in halides, and a like calculation of neutral oxygen vacancies was 0.8 eV off."}, "notes": ["N₂ is taken as no richer than at 1000 K and 1 bar, and all else is at 0 K.", "Only the nearest neighbours are listed, so longer bonds may be left out.", "The remaining notes are on the crystal's structure and ground state.", "r²SCAN+rVV10 puts Cu's and Ag's filled d levels too high, so such a compound's gap is typically 0.6 to 1.1 eV too narrow, and can close."], "caution": "Some of these results are doubtful; see the notes after them.", "values": {"host_band_gap_eV": 1.41, "stable_charges": [0, -1], "transition_levels": [{"charges": "0/-1", "above_valence_band_eV": 0.03, "below_conduction_band_eV": 1.39, "kind": "shallow acceptor"}], "formation_energy_with_fermi_level_at_valence_band_top_eV": {"+1": 3.65, "0": 2.93, "-1": 2.96}, "formation_energy_with_fermi_level_in_mid_gap_eV": 2.25, "growth_for_these_energies": {"favours_the_defect": "most", "chemical_potentials_from_elements_at_0_K_eV": {"N": -1.03, "Se": -0.48}, "in_equilibrium_with": ["elemental Ag", "N₂ gas at 1000 K and 1 bar", "solid BaSc₂Se₄ (structure by analogy)", "solid BaSe from the Materials Project"]}}, "structure": {"cell": {"a": 8.223, "b": 4.133, "c": 9.457, "beta": 107.6}, "sites": [["Ag", "2e", 0.0871, 0.25, 0.0933], ["Ba", "2e", 0.2249, 0.25, 0.7607], ["Sc", "2e", 0.6813, 0.25, 0.6533], ["Se", "2e", 0.1038, 0.25, 0.3732], ["Se", "2e", 0.544, 0.25, 0.3568], ["Se", "2e", 0.7278, 0.25, 0.9533]], "relaxed_in": "r²SCAN+rVV10", "starting_structure": "a calculated one from the Alexandria database"}, "ground_state": {"method": "r²SCAN+rVV10", "program": "our DFT code", "energy_above_hull_meV_per_atom": 0, "magnetic_order": "none"}, "notes_on_the_results": {"notes": ["Charges from +1 to −1 were calculated, in a supercell of 48 atoms whose images lie 10.5 Å apart. There, at one mean-value k-point, away from Γ, VASP relaxed twelve defect structures with PBEsol, and then, with r²SCAN+rVV10, the best at each charge that the defect held. A relaxation stops, often at its first step in the second functional, once it is predicted to gain under 4 meV more in the first or 8 meV in the second, and that gain is counted. One that runs out of steps may have up to 50 meV left. The size correction (after Kumagai and Oba) uses a static permittivity of 13.0 to 18.9 by axis. Of three sites it is on the one that is lowest at a charge of −1, by 0.78 and 1.75 eV in PBEsol. Its other charges were started only there, and on another site its levels may differ.", "Aligned by the mean electrostatic potential, HSE06's valence-band top lies 0.29 eV below r²SCAN+rVV10's, and its conduction-band bottom 0.25 eV above r²SCAN+rVV10's, whose gap is 0.87 eV with the supercell's settings. Unless it is said below, a deep level stays put while those edges move, so its depth changes by that edge's shift.", "The level (0/−1) is shallow: no deeper state of its hole was found by a search that began in PBEsol, and a hydrogen-like model with a calculated band mass of 0.52 free-electron masses binds it by roughly 0.027 eV. No positive state was found to be stable in the gap (though the crossing (+1/−1) lies only 0.35 eV inside the valence band).", "At a charge of −1, it has 3 Sc at 2.06 Å, where Se had 3 Sc at 2.69 to 2.76 Å and 2 Ba at 3.22 Å (of which 2 Ba are now 3.49 to 3.54 Å away), and lies 0.5 Å off the site.", "At a charge of +1 it or the atoms near it can rearrange, but the best such structure that was found misses being stable by 0.72 eV where it comes nearest: it has 1 Se at 1.94 Å and 2 Sc at 2.03 to 2.06 Å, where Se had 3 Sc at 2.69 to 2.76 Å and 2 Ba at 3.22 Å (of which 2 Ba are now 3.53 to 4.77 Å away and 1 Sc is now 3.79 Å away), and lies 1.6 Å off the site.", "Another form of this crystal is 4 meV per atom lower, so this one may be unstable to a distortion that this supercell can't hold."]}, "run_times": {"this_property": ["Our DFT code, r²SCAN single point, 2 runs (12 atoms): 12 s (36 k-points) and 22 s (120 k-points) on 4 vCPUs (AMD EPYC).", "Our DFT code, r²SCAN single point with band energies (12 atoms, 80 k-points, bands at 141 k-points): 20 s on 16 vCPUs (AMD EPYC).", "Our DFT code, r²SCAN single point with band energies (12 atoms, 80 k-points, bands at 21 k-points): 25 s on 4 vCPUs (AMD EPYC).", "Our DFT code, HSE06 single point with band energies (12 atoms, 48 k-points, bands at 1 k-point): 3.1 min on 16 vCPUs (AMD EPYC).", "Our DFT code, r²SCAN single point with band energies (12 atoms, 70 k-points, bands at 4 k-points): 17 s on 4 vCPUs (AMD EPYC).", "Our DFT code, r²SCAN DFPT Γ-point phonons, permittivity and Born charges with their ground state (12 atoms, 80 k-points, further k-points of its own for the field's response): 2.4 min on 16 vCPUs (AMD EPYC).", "pydefect, finite-size charge corrections, 13 runs: 2 to 3 s each on 4 vCPUs (AMD EPYC), summing to 29 s.", "Its runs, timed or not, include those on the perfect crystal, and any on an element, but not those behind its hull of competing phases."]}}